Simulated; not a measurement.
{"formula": "Ca2Rh4PtSb3", "space_group": "P-4m2", "property": "Mössbauer parameters", "of": {"nucleus": "121Sb"}, "method": {"name": "r²SCAN", "program": "dft", "known_error": "In our tests its isomer shifts missed 16 measured ones by 0.5 mm/s on average, and its quadrupole couplings missed 83 measured ones of various elements, three of them Sb's, by 10% in the median."}, "notes": ["The parameters are for atoms at rest. Velocities are for the γ ray of 37.13 keV. The coupling is eQVzz, for the ground level's tabulated quadrupole moment Q of −543 mb (Stone, IAEA, INDC(NDS)-0833, 2021). A site's number counts its element's sites in the structure's order.", "The isomer shift is against InSb, from the density at the nucleus by a straight line that is fitted to the measured shifts of 16 sites. In our tests that line put InSb itself at +0.47 mm/s, and not at zero. How well it ranks similar crystals hasn't been tested.", "Spin–orbit coupling is left out, which can move the gradients at and beside Pt and Sb. In our tests it moved some heavy elements' by next to nothing, and Bi's in Bi₂Se₃ by over half."], "structure": {"cell": {"a": 4.309, "c": 10.961}, "sites": [["Ca", "2g", 0, 0.5, 0.2615], ["Rh", "1a", 0, 0, 0], ["Rh", "1b", 0.5, 0.5, 0], ["Rh", "2g", 0, 0.5, 0.6358], ["Pt", "1c", 0.5, 0.5, 0.5], ["Sb", "1d", 0, 0, 0.5], ["Sb", "2g", 0, 0.5, 0.8658]], "relaxed_in": "r²SCAN", "starting_structure": "a calculated one from the Alexandria database"}, "values": {"sites": {"Sb1": {"isomer_shift_mm_per_s": 1.04, "quadrupole_coupling_mm_per_s": 4.32, "Vzz_1e21_V_per_m2": -9.86, "asymmetry": 0, "Vzz_axis": "along c"}, "Sb2": {"isomer_shift_mm_per_s": 2.12, "quadrupole_coupling_mm_per_s": 5.03, "Vzz_1e21_V_per_m2": -11.5, "asymmetry": 0.2, "Vzz_axis": "along c (towards a neighbouring Rh)"}}, "mean_isomer_shift_mm_per_s": 1.76}, "ground_state": {"method": "r²SCAN", "program": "dft", "energy_above_hull_meV_per_atom": 95, "magnetic_order": "none"}, "notes_on_the_results": {"notes": ["By Löwdin's projections, Sb1's valence shell holds 1.57 s and 3.40 p electrons, of which the p orbital along the axis of Vzz holds 1.19 electrons, and the two across it 1.11 each on average; Sb2's valence shell holds 1.51 s and 3.47 p electrons, of which the p orbital along the axis of Vzz holds 1.17 electrons, and the two across it 1.15 each on average. These counts move charge from anions to cations, so they compare only between sites with like neighbours, and to about 0.03 electron. In our tests an imbalance of under 0.2 electron followed the gradient poorly. In a few test crystals an s electron was worth about −19 mm/s of shift, and a p electron +1."]}, "run_times": {"this_property": ["r²SCAN single point with electric field gradients, 2 runs (10 atoms): 29 s (968 k-points) and 49 s (1,960 k-points) on 16 vCPUs (Intel Xeon).", "r²SCAN single point (10 atoms, 432 k-points): 2.3 min on 4 vCPUs (Intel Xeon).", "Together these used 30 vCPU-minutes."]}}